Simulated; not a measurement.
{"material": "amorphous SiO₂/largely crystalline HfO₂ with an oxide layer of 75% Ga and 25% Mo", "family": "dipole layers between amorphous silica and largely crystalline hafnia", "design": {"dopant": "Mo", "codopant": "Ga", "share": 75}, "added_cations_1e14_per_cm2": {"Ga": 5.44, "Mo": 1.81}, "method": "Learned potentials made this structure. NEP89 quenched the two films, and PET-MAD relaxed them, and then, with every mass set to 25 u, melted the middle of the stack at 5000 K, held it at 3200 K for 4.5 ps, cooled it to 1400 K in 9 ps and then to 100 K, and relaxed it. r²SCAN at 500 eV (PAW, Γ point, dipole correction) then relaxed it for up to 12 steps, towards 0.12 eV/Å. Atoms tagged 0 stayed where the potentials put them, and those tagged 2 moved as one body. The undoped stacks' and crystalline oxides' values were calculated beforehand in the DFT code, with the same PAW files. A threshold shift is the vacuum step of a blank, which is the same stack with a layer of HfO₂, less this stack's.", "check_against_measurements": "This method missed its check: for six elements, differences between mean shifts were 0.32 V off, where 0.25 was allowed and predicting no change gives 0.44. That supports a large change's direction, and not its size. The other quantities are unchecked. No measured shift was compared for Ga. No measured shift was compared for Mo.", "limits": "There is no silicon channel, gate metal or fixed charge, and the layer was put at the interface by hand. The potentials have no explicit long-range electrostatics. PET-MAD's energies favour large dipoles more than r²SCAN's do, so it probably exaggerates differences between layers. The slab's free faces can set its gap. The melt's height is fixed by an assumed volume for each oxide, which the added thickness mostly repeats.", "note": "This is one small glass. Its step scatters from glass to glass by 0.6 to 1.2 V, depending on the layer, so only the mean of many is a prediction. A state's shares are as the DFT code divides it among the atoms, and another division would give other shares.", "zero_of_the_shifts": "The blank only adds HfO₂ to HfO₂, which should shift nothing, yet its vacuum step lies 0.26 ± 0.05 V from that of the stack with no layer, for an unknown cause. So the zero of these shifts is unsure by about that much, and those from the blank were mostly more negative than the measured ones.", "threshold_shift_of_all_cells_V": {"mean": 0.204, "standard_error": 0.068, "cells": 126, "mean_from_the_stack_with_no_layer": 0.467}, "r2SCAN": {"vacuum_step_hafnia_less_silica_eV": -1.05, "slab_gap_eV": 2.923, "highest_filled_state_shares": {"O": 0.95, "Si": 0.0, "Hf": 0.05, "Ga": 0.0, "Mo": 0.0}, "lowest_empty_state_shares": {"O": 0.39, "Si": 0.0, "Hf": 0.03, "Ga": 0.02, "Mo": 0.56}, "threshold_shift_V": -0.18, "largest_force_left_eV_per_angstrom": 0.067, "dopants": {"Ga": {"effective_coordination_number": 3.83, "oxygen_bond_angstrom": 1.85, "share_of_its_oxygens_on_Si": 0.33, "share_of_its_oxygens_on_Hf": 0.28}, "Mo": {"effective_coordination_number": 4.2, "oxygen_bond_angstrom": 1.798, "share_of_its_oxygens_on_Si": 0.11, "share_of_its_oxygens_on_Hf": 0.22}}, "Si_O_Si_bridges": 45, "oxygens_on_one_Si": 6, "O_O_bonds": 0}, "structure_from_the_learned_potentials": {"cell_angstrom": [10.5, 10.5, 29.0], "elements": "O Si O O Si Si O O O O O Si O Si O Si O O Si O O O O Si Si O Si O Si O Si O O O Si Si O O Si O O O Si O Si O Si Si Si O O O Si Si O O O Si O O O O O O O Si O O O O O O O O O Hf Hf O O O O O O O O Hf O O O O O O O Hf O O O O O O Hf Hf O O O O Hf O Hf Hf O O O Hf Hf O O O O Hf O O O Hf O Hf O O O Hf Hf Hf O Hf O Hf O Hf Hf Hf Hf O O Hf O Ga O O O Ga Ga Ga O Ga O O O Ga O Mo Mo O O O O O O", "tags": "10000011001001100010110110111100101010111001000100110000111000100000101021221112222212211222121221111221111112211112122111212222222222111122111111111111111111111111111", "positions_angstrom": [[8.413, 9.459, 9.516], [5.124, 1.172, 6.122], [5.323, 3.706, 8.46], [8.865, 1.651, 5.824], [7.66, 2.62, 6.343], [10.136, 1.412, 6.795], [4.733, 0.853, 12.404], [3.534, 0.518, 10.252], [8.237, 4.099, 6.091], [4.528, 6.225, 8.466], [2.834, 8.052, 12.302], [8.641, 9.618, 7.951], [7.549, 8.554, 5.1], [3.243, 1.011, 11.772], [2.93, 2.582, 11.846], [0.167, 6.698, 8.486], [8.772, 8.165, 7.249], [3.753, 8.69, 8.927], [2.819, 9.943, 9.279], [9.89, 0.076, 7.673], [9.735, 4.165, 10.128], [6.698, 10.001, 11.389], [0.75, 8.021, 7.689], [9.723, 7.368, 11.461], [1.669, 9.077, 11.79], [2.434, 0.303, 7.985], [7.316, 8.798, 10.49], [8.175, 7.85, 11.468], [2.251, 3.573, 10.755], [3.32, 4.33, 9.844], [5.025, 7.752, 8.51], [9.002, 6.321, 5.281], [6.092, 1.788, 10.185], [10.246, 2.674, 7.823], [6.524, 3.011, 13.769], [6.013, 2.256, 8.656], [5.82, 3.31, 18.323], [3.163, 4.462, 7.062], [10.211, 2.723, 9.486], [1.382, 4.672, 11.556], [5.357, 2.386, 14.686], [3.552, 1.296, 5.741], [1.809, 5.321, 6.76], [8.527, 6.443, 15.299], [9.44, 5.14, 6.309], [1.423, 5.681, 8.313], [2.34, 0.419, 6.376], [10.262, 4.519, 11.658], [8.935, 7.883, 5.641], [7.305, 10.165, 7.227], [1.627, 9.296, 10.179], [9.866, 3.319, 12.644], [4.047, 4.688, 8.454], [1.264, 8.144, 6.14], [5.156, 1.198, 7.759], [0.493, 4.634, 6.04], [6.179, 8.004, 9.653], [6.1, 0.979, 11.572], [9.378, 1.596, 10.333], [9.471, 5.82, 7.787], [0.996, 1.225, 5.97], [10.416, 8.448, 5.237], [9.715, 5.938, 12.206], [2.024, 6.709, 5.894], [6.22, 2.295, 5.631], [6.49, 9.203, 6.179], [7.465, 2.416, 7.948], [5.609, 8.139, 7.034], [10.263, 7.13, 9.958], [2.268, 9.375, 5.853], [1.299, 2.61, 9.86], [5.518, 10.246, 5.444], [4.443, 5.031, 23.85], [2.694, 1.53, 15.432], [6.928, 10.28, 22.082], [8.402, 3.28, 23.469], [9.585, 6.796, 19.755], [6.084, 8.491, 16.588], [8.11, 6.965, 18.009], [1.678, 3.277, 22.084], [4.445, 8.529, 23.847], [6.925, 3.281, 22.087], [9.65, 3.288, 21.882], [4.446, 1.53, 23.847], [5.089, 6.949, 14.162], [5.813, 5.031, 22.377], [4.403, 10.282, 21.89], [7.364, 8.766, 14.197], [5.536, 6.729, 18.442], [1.678, 6.777, 22.086], [2.003, 1.525, 23.897], [9.698, 1.532, 23.836], [8.304, 1.821, 19.464], [0.564, 5.027, 22.369], [7.897, 10.182, 18.286], [7.257, 8.531, 23.898], [2.002, 5.024, 23.899], [0.269, 1.53, 20.258], [3.131, 5.009, 19.539], [3.004, 1.622, 20.068], [1.549, 1.584, 18.616], [0.567, 8.526, 22.366], [4.399, 6.782, 21.891], [5.576, 4.971, 20.277], [8.335, 8.487, 20.057], [3.682, 4.233, 15.441], [6.607, 1.322, 18.398], [9.626, 9.018, 15.808], [4.321, 9.6, 16.586], [0.568, 1.526, 22.366], [7.258, 1.529, 23.897], [5.408, 10.024, 18.42], [0.197, 7.208, 17.894], [9.382, 10.33, 19.722], [6.822, 5.105, 18.476], [2.003, 8.528, 23.897], [8.336, 4.17, 17.451], [6.927, 6.78, 22.087], [1.68, 10.277, 22.081], [4.206, 3.353, 19.69], [5.559, 1.401, 20.135], [5.52, 8.516, 20.332], [9.696, 5.032, 23.843], [9.613, 3.454, 19.626], [9.698, 8.528, 23.838], [8.404, 6.778, 23.47], [4.398, 3.285, 21.892], [9.65, 6.781, 21.882], [7.256, 5.03, 23.9], [3.148, 3.276, 23.476], [8.404, 10.278, 23.467], [5.815, 1.529, 22.375], [9.653, 10.28, 21.882], [3.15, 10.276, 23.473], [0.36, 8.53, 20.173], [6.784, 8.464, 18.693], [3.022, 8.39, 19.709], [4.157, 6.645, 19.864], [3.15, 6.776, 23.476], [5.816, 8.53, 22.375], [4.053, 10.276, 19.871], [8.266, 5.104, 19.855], [0.249, 5.131, 20.248], [1.586, 8.706, 18.304], [5.853, 4.351, 13.161], [6.649, 7.289, 15.307], [0.33, 10.372, 18.264], [7.889, 3.319, 14.558], [4.211, 9.678, 14.642], [9.377, 7.35, 16.644], [8.027, 4.654, 15.74], [9.111, 1.782, 12.14], [0.209, 8.46, 12.181], [3.973, 8.278, 13.636], [2.077, 0.057, 12.409], [6.275, 5.461, 15.968], [2.872, 10.453, 18.101], [4.991, 5.132, 14.574], [9.262, 0.356, 13.3], [3.942, 2.486, 16.045], [8.53, 9.989, 14.73], [5.1, 1.191, 16.805], [7.085, 1.915, 12.557], [2.888, 8.239, 16.857], [3.227, 2.788, 17.782], [7.73, 0.632, 15.698], [0.385, 3.082, 18.186]]}, "structure_after_r2SCAN": {"cell_angstrom": [10.5, 10.5, 29.0], "elements": "O Si O O Si Si O O O O O Si O Si O Si O O Si O O O O Si Si O Si O Si O Si O O O Si Si O O Si O O O Si O Si O Si Si Si O O O Si Si O O O Si O O O O O O O Si O O O O O O O O O Hf Hf O O O O O O O O Hf O O O O O O O Hf O O O O O O Hf Hf O O O O Hf O Hf Hf O O O Hf Hf O O O O Hf O O O Hf O Hf O O O Hf Hf Hf O Hf O Hf O Hf Hf Hf Hf O O Hf O Ga O O O Ga Ga Ga O Ga O O O Ga O Mo Mo O O O O O O", "tags": "10000011001001100010110110111100101010111001000100110000111000100000101021221112222212211222121221111221111112211112122111212222222222111122111111111111111111111111111", "positions_angstrom": [[8.406, 9.465, 9.514], [5.124, 1.172, 6.122], [5.323, 3.706, 8.46], [8.865, 1.651, 5.824], [7.66, 2.62, 6.343], [10.136, 1.412, 6.795], [4.754, 0.884, 12.394], [3.539, 0.512, 10.257], [8.237, 4.099, 6.091], [4.528, 6.225, 8.466], [2.845, 8.046, 12.254], [8.641, 9.618, 7.951], [7.549, 8.554, 5.1], [3.255, 1.007, 11.779], [2.924, 2.577, 11.85], [0.167, 6.698, 8.486], [8.772, 8.165, 7.249], [3.753, 8.69, 8.927], [2.819, 9.943, 9.28], [9.89, 0.076, 7.673], [9.754, 4.166, 10.113], [6.681, 9.984, 11.382], [0.75, 8.021, 7.689], [9.724, 7.353, 11.459], [1.671, 9.071, 11.775], [2.434, 0.303, 7.985], [7.313, 8.79, 10.483], [8.179, 7.837, 11.448], [2.261, 3.572, 10.756], [3.332, 4.329, 9.846], [5.025, 7.752, 8.51], [9.002, 6.321, 5.281], [6.107, 1.786, 10.181], [10.246, 2.674, 7.823], [6.648, 3.015, 13.731], [6.013, 2.256, 8.656], [5.843, 3.375, 18.178], [3.163, 4.462, 7.062], [10.228, 2.722, 9.478], [1.395, 4.683, 11.543], [5.446, 2.435, 14.613], [3.552, 1.296, 5.741], [1.809, 5.321, 6.76], [8.661, 6.404, 15.206], [9.44, 5.14, 6.309], [1.423, 5.681, 8.313], [2.34, 0.419, 6.376], [10.277, 4.513, 11.645], [8.935, 7.883, 5.641], [7.305, 10.165, 7.227], [1.612, 9.311, 10.166], [9.915, 3.286, 12.608], [4.047, 4.688, 8.454], [1.264, 8.144, 6.14], [5.156, 1.198, 7.759], [0.493, 4.634, 6.04], [6.175, 7.997, 9.65], [6.121, 0.976, 11.567], [9.396, 1.586, 10.295], [9.471, 5.82, 7.787], [0.996, 1.225, 5.97], [10.416, 8.448, 5.237], [9.712, 5.921, 12.196], [2.024, 6.709, 5.894], [6.22, 2.295, 5.631], [6.49, 9.203, 6.179], [7.465, 2.416, 7.948], [5.609, 8.139, 7.034], [10.262, 7.126, 9.955], [2.268, 9.375, 5.853], [1.315, 2.616, 9.85], [5.518, 10.246, 5.444], [4.491, 5.098, 23.712], [2.749, 1.612, 15.27], [6.975, 10.347, 21.944], [8.45, 3.347, 23.331], [9.647, 6.857, 19.628], [6.15, 8.537, 16.452], [8.187, 7.009, 17.866], [1.725, 3.344, 21.945], [4.493, 8.596, 23.708], [6.972, 3.348, 21.948], [9.698, 3.356, 21.744], [4.493, 1.597, 23.709], [5.159, 6.942, 14.067], [5.86, 5.098, 22.239], [4.451, 10.349, 21.752], [7.477, 8.685, 14.086], [5.603, 6.794, 18.306], [1.726, 6.844, 21.948], [2.051, 1.592, 23.759], [9.745, 1.599, 23.697], [8.342, 1.876, 19.363], [0.612, 5.094, 22.23], [7.944, 10.262, 18.154], [7.305, 8.598, 23.76], [2.05, 5.092, 23.76], [0.314, 1.6, 20.109], [3.184, 5.088, 19.413], [3.045, 1.691, 19.933], [1.586, 1.642, 18.476], [0.615, 8.593, 22.228], [4.447, 6.849, 21.753], [5.624, 5.036, 20.135], [8.396, 8.555, 19.912], [3.764, 4.28, 15.305], [6.654, 1.395, 18.272], [9.747, 9.018, 15.691], [4.379, 9.644, 16.469], [0.616, 1.593, 22.227], [7.306, 1.596, 23.758], [5.46, 10.078, 18.294], [0.287, 7.248, 17.782], [9.428, 10.412, 19.584], [6.862, 5.162, 18.365], [2.051, 8.595, 23.759], [8.397, 4.143, 17.409], [6.974, 6.847, 21.949], [1.728, 10.344, 21.942], [4.238, 3.429, 19.566], [5.601, 1.466, 19.996], [5.584, 8.573, 20.191], [9.744, 5.099, 23.704], [9.646, 3.529, 19.452], [9.746, 8.595, 23.7], [8.451, 6.845, 23.332], [4.446, 3.352, 21.754], [9.698, 6.848, 21.743], [7.304, 5.097, 23.762], [3.196, 3.343, 23.338], [8.452, 10.345, 23.329], [5.863, 1.596, 22.237], [9.701, 10.348, 21.743], [3.198, 10.343, 23.335], [0.426, 8.591, 20.036], [6.852, 8.529, 18.559], [3.082, 8.462, 19.587], [4.218, 6.722, 19.728], [3.197, 6.843, 23.338], [5.864, 8.597, 22.237], [4.101, 10.352, 19.743], [8.3, 5.189, 19.743], [0.29, 5.186, 20.092], [1.64, 8.773, 18.188], [6.044, 4.368, 13.079], [6.721, 7.29, 15.223], [0.37, 10.432, 18.128], [8.008, 3.283, 14.536], [4.257, 9.677, 14.524], [9.489, 7.345, 16.52], [8.156, 4.649, 15.681], [9.144, 1.762, 12.095], [0.222, 8.433, 12.18], [4.009, 8.244, 13.571], [2.086, 0.047, 12.403], [6.39, 5.473, 15.871], [2.914, 10.514, 17.966], [5.114, 5.126, 14.461], [9.365, 0.299, 13.181], [3.984, 2.545, 15.94], [8.62, 9.938, 14.604], [5.129, 1.23, 16.681], [7.151, 1.887, 12.527], [2.966, 8.275, 16.757], [3.254, 2.86, 17.651], [7.786, 0.582, 15.53], [0.429, 3.13, 18.02]]}, "run_times": ["melt and quench of 2 cells with the learned potential PET-MAD, 64 runs (167 atoms): 2,276 to 6,122 s each on 4 vCPUs (AMD EPYC, Intel Xeon).", "r²SCAN relaxation, 128 runs (167 atoms): 87 to 890 s each on 16 vCPUs (AMD EPYC, Intel Xeon).", "HSE06 single point, 4 runs (167 atoms): 673 to 1,024 s each on 16 vCPUs (AMD EPYC, Intel Xeon)."]}